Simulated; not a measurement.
{"formula": "TlAlSi3O8", "space_group": "P-1", "property": "Bader charges", "method": {"name": "r²SCAN, with Bader's analysis of the density", "program": "our DFT code", "known_error": "In our tests on over 100 crystals, our DFT code's and VASP's mean charges of an element differed by 0.01 e in the median, and by about 0.3 e at most, in perchlorates, where our DFT code's match a calculation with all the electrons."}, "notes": ["A Bader charge is not an oxidation state: in a salt it's usually smaller, and in an alloy it also counts how the atoms share the space.", "Our own script averages the atoms' charges, and gives any maximum of the density on a bond between two like atoms of a non-metal or metalloid to those atoms.", "The values leave out spin–orbit coupling.", "The remaining notes are on the crystal's structure and ground state.", "The gap in r²SCAN is typically 20 to 30% too narrow, by our tests.", "With spin–orbit coupling a gap in r²SCAN is usually too narrow, so it needn't be nearer the real one than the gap without."], "structure": {"cell": {"a": 7.272, "b": 7.721, "c": 8.013, "alpha": 111.27, "beta": 105.28, "gamma": 104.3}, "sites": [["Tl", "2i", 0.1517, 0.2991, 0.2782], ["Al", "2i", 0.2147, 0.8177, 0.2005], ["Si", "2i", 0.2326, 0.1952, 0.8231], ["Si", "2i", 0.3337, 0.6009, 0.8433], ["Si", "2i", 0.3463, 0.8337, 0.6007], ["O", "2i", 0.0199, 0.1495, 0.8526], ["O", "2i", 0.2104, 0.6614, 0.9779], ["O", "2i", 0.2341, 0.9888, 0.6737], ["O", "2i", 0.2543, 0.7216, 0.3671], ["O", "2i", 0.2717, 0.3582, 0.7393], ["O", "2i", 0.2756, 0.6569, 0.6648], ["O", "2i", 0.4081, 0.0549, 0.2996], ["O", "2i", 0.4174, 0.2883, 0.0364]], "relaxed_in": "r²SCAN", "starting_structure": "a calculated one from the Materials Project"}, "values": {"mean_charges_e": {"Tl": 0.85, "Al": 2.59, "Si": 3.35, "O": -1.69}, "mean_basin_volumes_Å3": {"Tl": 30.9, "Al": 3.5, "Si": 2.7, "O": 18.0}}, "ground_state": {"method": "r²SCAN", "program": "our DFT code", "energy_above_hull_meV_per_atom": 0, "magnetic_order": "none"}, "run_times": {"this_property": ["Our DFT code, r²SCAN single point with Bader charges (26 atoms, 120 k-points): 35 s on 16 vCPUs (Intel Xeon)."]}}